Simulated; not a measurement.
{"formula": "Mn2GaC", "space_group": "R3m", "property": "altermagnetism and spin splitting", "method": {"name": "r²SCAN", "program": "dft", "known_error": "Its classing of a given order agreed with a second analysis for all 137 antiferromagnets in our tests, so it is as sure as the calculated order and structure."}, "notes": ["The remaining notes are on the crystal's structure and ground state.", "r²SCAN can give a metal moments that are too large, or that the real one lacks, and can choose the wrong order."], "caution": "The crystal's structure or ground state is in some doubt; see the notes after the results.", "values": {"is_altermagnet": false, "largest_spin_moment_within_a_sphere_μB": 2.39}, "measured": ["Measured on Mn2GaC (P63/mmc): ordered moment 1.51 μB (film, 150 nm, for Mn, 300 K, neutron diffraction)."], "structure": {"cell": {"a": 2.874, "c": 18.967}, "sites": [["Mn", "3a", 0, 0, 0], ["Mn", "3a", 0, 0, 0.2193], ["Ga", "3a", 0, 0, 0.4427], ["C", "3a", 0, 0, 0.6103]], "relaxed_in": "r²SCAN", "starting_structure": "a calculated one from the Alexandria database"}, "ground_state": {"method": "r²SCAN", "program": "dft", "energy_above_hull_meV_per_atom": 36, "magnetic_order": "antiferromagnetic"}, "notes_on_the_results": {"notes": ["In the calculated order, spins are parallel out to 3.96 Å, and opposed in all of the Mn1–Mn2 pairs at 4.16 Å and in none at 4.89 Å. An element's sites are numbered as they come in the structure. The real crystal's pattern can be another.", "It isn't an altermagnet, since a translation takes one spin's atoms to the other's, which makes the two spins' bands the same at every k-point. None of the orders that were searched is one.", "The remaining notes are on the crystal's structure and ground state.", "The crystal lies 36 meV per atom above another structure of this formula, one built by analogy with a form of Cr₂GaC, in space group P6_3/mmc."]}}